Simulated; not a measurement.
{"formula": "MgCd2ZnTe4", "space_group": "I-4", "property": "Seebeck coefficient against doping and temperature", "of": {"carriers": "holes"}, "method": {"name": "Boltzmann equation at a constant relaxation time, on HSE06's bands with spin–orbit coupling, as our own script fitted them to its levels and r²SCAN's", "program": "The DFT code and BoltzTraP2 26.3.1"}, "notes": ["BoltzTraP2 interpolated the bands from 148 k-points that symmetry leaves distinct, and misses further points near the edges by about 1 meV.", "Each mass is that of one parabolic band with as many holes and the same conductivity or Seebeck coefficient.", "The values without an axis are for grains of all orientations side by side.", "While one sign of carrier conducts, the coefficient depends on how the relaxation time changes with energy, and not on its length. The second set of values has scattering in proportion to the density of states, which in doped crystals missed measurements by more, nearly always falling short, and sometimes had the wrong sign.", "The highest power factor is sought among the dopings of 10¹⁷ to 10²¹ per cm³ that give the coefficient the carriers' own sign, and leave the Fermi level within 0.5 eV of the gap.", "Doping only moves the Fermi level in the static crystal's bands, which is crude at 10²¹ per cm³. Phonon drag and polarons are left out, and whether the crystal can be so doped or so heated isn't calculated.", "The remaining notes are on the crystal's structure and ground state.", "The gap in r²SCAN+rVV10 is typically 20 to 30% too narrow, by our tests.", "With spin–orbit coupling a gap in r²SCAN+rVV10 is usually too narrow, so it needn't be nearer the real one than the gap without."], "caution": "Some of these results are doubtful; see the notes after them.", "values": {"net_doping_per_cm3": [1e+18, 1e+19, 1e+20, 1e+21], "seebeck_coefficient_microvolt_per_K": {"300 K": [482, 287, 117, 34], "600 K": [577, 380, 193, 68], "900 K": [636, 438, 247, 98]}, "seebeck_coefficient_with_scattering_by_density_of_states_microvolt_per_K": {"300 K": [427, 235, 78, 11], "600 K": [519, 323, 141, 27], "900 K": [573, 375, 186, 44]}, "seebeck_coefficient_by_axis_microvolt_per_K": {"a": {"300 K": [482, 287, 117, 34], "600 K": [577, 380, 193, 68], "900 K": [636, 438, 247, 98]}, "c": {"300 K": [482, 287, 117, 33], "600 K": [577, 380, 193, 67], "900 K": [636, 438, 246, 98]}}, "conductivity_over_relaxation_time_1e18_per_ohm_m_s": {"300 K": [0.048, 0.47, 4.5, 36], "600 K": [0.045, 0.44, 4.3, 36], "900 K": [0.042, 0.42, 4.1, 35]}, "conductivity_over_relaxation_time_by_axis_1e18_per_ohm_m_s": {"a": {"300 K": [0.047, 0.47, 4.5, 36], "600 K": [0.044, 0.44, 4.3, 36], "900 K": [0.042, 0.42, 4.1, 35]}, "c": {"300 K": [0.048, 0.47, 4.6, 36], "600 K": [0.045, 0.44, 4.3, 36], "900 K": [0.042, 0.42, 4.1, 35]}}, "fermi_level_below_the_valence_band_top_eV": {"300 K": [-0.08, -0.02, 0.08, 0.33], "600 K": [-0.22, -0.09, 0.05, 0.32], "900 K": [-0.38, -0.2, 0.0, 0.3]}, "conductivity_mass_in_electron_masses": {"300 K": [0.59, 0.6, 0.62, 0.78], "600 K": [0.63, 0.64, 0.65, 0.79], "900 K": [0.68, 0.68, 0.69, 0.81]}, "seebeck_mass_in_electron_masses": {"300 K": [0.92, 0.92, 0.94, 1.1], "600 K": [0.95, 0.96, 0.98, 1.2], "900 K": [1.0, 1.0, 1.0, 1.2]}, "highest_power_factor_over_relaxation_time_1e10_W_per_m_K2_s": {"300 K": 6.3, "600 K": 18, "900 K": 34}, "doping_at_that_power_factor_per_cm3": {"300 K": 8e+19, "600 K": 3e+20, "900 K": 6e+20}, "seebeck_coefficient_at_that_power_factor_microvolt_per_K": {"300 K": 129, "600 K": 126, "900 K": 121}, "gap_of_these_bands_eV": 1.86}, "structure": {"cell": {"a": 6.387, "c": 12.766}, "sites": [["Mg", "2a", 0, 0, 0], ["Cd", "2b", 0, 0, 0.5], ["Cd", "2c", 0, 0.5, 0.25], ["Zn", "2d", 0, 0.5, 0.75], ["Te", "8g", 0.2345, 0.2593, 0.8711]], "relaxed_in": "r²SCAN+rVV10", "starting_structure": "a calculated one from the Open Quantum Materials Database"}, "ground_state": {"method": "r²SCAN+rVV10", "program": "dft", "energy_above_hull_meV_per_atom": 8, "magnetic_order": "none"}, "notes_on_the_results": {"notes": ["The bands are r²SCAN's, corrected by a fit to HSE06's own levels at 35 k-points. Near the edges the fit misses a point that is left out of it by about 1 meV, on average.", "The bands have a gap of 1.86 eV, against a gap of 1.53 eV in r²SCAN with spin–orbit coupling.", "Within 0.3 eV of their top, the valence bands have maxima at Γ (one valley, shared by 2 bands)."], "on_the_method": {"known_error": "In our only tests with gaps over 1 eV in r²SCAN, on three oxides and TiCoSb, whose gaps reach 2.2 eV, it fell short of all 14 measured coefficients, typically by a third."}}, "run_times": {"this_property": ["r²SCAN single point, 2 runs (8 atoms): 14 s (128 k-points) and 20 s (32 k-points) on 4 vCPUs.", "r²SCAN single point with band energies (8 atoms, 32 k-points, bands at 49 k-points): 5 s on 16 vCPUs (AMD EPYC).", "r²SCAN single point with band energies (8 atoms, 32 k-points, bands at 13 k-points): 12 s on 4 vCPUs (Intel Xeon 6975P-C).", "r²SCAN+SOC single point with band energies, 4 runs (8 atoms, 32 k-points): from 16 s (bands at 24 k-points) to 39 s (bands at 94 k-points) on 16 vCPUs (AMD EPYC), summing to 98 s.", "r²SCAN+SOC single point with band energies (8 atoms, 32 k-points, bands at 5 k-points): 26 s on 4 vCPUs (AMD EPYC).", "Gaussian-process model of a hybrid's correction to the bands, 3 runs: 1 s each on 4 vCPUs (AMD EPYC), summing to 3 s.", "HSE06+SOC single point with band energies, 2 runs (8 atoms, 16 k-points, light settings): 3.8 min (bands at 18 k-points) and 6.8 min (bands at 12 k-points) on 16 vCPUs.", "BoltzTraP2, band interpolation and Boltzmann transport (8 atoms, 12 bands, 148 irreducible k-points): 7 s on 4 vCPUs (AMD EPYC).", "BoltzTraP2, band interpolation and search for valleys (8 atoms, 12 bands, 148 irreducible k-points): 6 s on 4 vCPUs (AMD EPYC).", "Together these used 3.4 vCPU-hours."]}}